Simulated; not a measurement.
{"formula": "Na2PtCl2F4", "space_group": "C2/m", "property": "Bader charges", "method": {"name": "r²SCAN, with Bader's analysis of the density", "program": "our DFT code", "known_error": "In our tests on over 100 crystals, our DFT code's and VASP's mean charges of an element differed by 0.01 e in the median, and by about 0.3 e at most, in perchlorates, where our DFT code's match a calculation with all the electrons."}, "notes": ["A Bader charge is not an oxidation state: in a salt it's usually smaller, and in an alloy it also counts how the atoms share the space.", "Our own script averages the atoms' charges, and gives any maximum of the density on a bond between two like atoms of a non-metal or metalloid to those atoms.", "The values leave out spin–orbit coupling.", "The remaining notes are on the crystal's structure and ground state.", "In our tests on compounds of Rh, Ir, Pd, Pt or Au with oxygen or a halogen, the gap in r²SCAN was typically 30 to 50% narrower than HSE06's, which may itself be too wide."], "structure": {"cell": {"a": 10.523, "b": 5.574, "c": 6.57, "beta": 111.15}, "sites": [["Na", "4i", 0.2628, 0, 0.8305], ["Pt", "2a", 0, 0, 0], ["Cl", "4i", 0.1775, 0, 0.3328], ["F", "8j", 0.1015, 0.2395, 0.9034]], "relaxed_in": "r²SCAN", "starting_structure": "a calculated one from the Alexandria database"}, "values": {"mean_charges_e": {"Na": 0.92, "Pt": 1.69, "Cl": -0.47, "F": -0.65}, "mean_basin_volumes_Å3": {"Na": 9.5, "Pt": 13.0, "Cl": 32.3, "F": 15.6}}, "ground_state": {"method": "r²SCAN", "program": "our DFT code", "energy_above_hull_meV_per_atom": 46, "magnetic_order": "none"}, "notes_on_the_results": {"notes": ["The basins leave out 12% of the cell, where the density is under 0.001 electrons per bohr³."]}, "run_times": {"this_property": ["Our DFT code, r²SCAN single point with Bader charges (9 atoms, 245 k-points): 29 s on 4 vCPUs (Intel Xeon)."]}}